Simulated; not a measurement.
{"series": "Capture at the (+1/0) level of defects on a site of Cd in zinc-blende CdTe", "what_changes": "the atom that is put in", "about": "These values are gathered from the members' own records, and the series may have further members that aren't given here. A pair of members is compared in the methods that have both. The methods disagree on it if two put it in opposite orders, each by more than any stated margin, and it's otherwise too close to tell if one is within that margin. Signs are counted likewise. A percentage is null where the mean size is within the margin. Agreement between methods doesn't show that they're right.", "quantities": [{"quantity": "the level above the valence band, in eV", "methods_and_checks": ["DFT, in supercells of 120 to 224 sites, with the screened hybrid HSE06, r²SCAN with 1/ε∞ of exact exchange (DD-r²SCAN), the middle-range hybrid HISS and plain r²SCAN. Each has its own band edges and its own curves, along the line between the two charges' minima. A small v is a vacancy. HSE06's levels passed their lab check, missing 55 measured ones, mostly in Si, Ge and GaN, by 0.13 eV on average (10% of the gap), while HISS's and r²SCAN's failed it. HSE06's differences within a host missed by 0.14 eV, nearly their own mean size, its only three in oxides were about 0.4 eV too shallow, and no gate oxide or silicon nitride was checked."], "members": [{"member": "Ti_Cd", "HSE06": 0.73, "DD-r²SCAN": 0.8}, {"member": "V_Cd", "HSE06": 0.61, "DD-r²SCAN": 0.71, "r²SCAN": 0.65}, {"member": "Cr_Cd", "HSE06": 0.04, "DD-r²SCAN": 0.23, "r²SCAN": 0.21}, {"member": "Ge_Cd", "HSE06": 0.73, "r²SCAN": 0.51}, {"member": "Mo_Cd", "HSE06": 0.89, "DD-r²SCAN": 1.01, "r²SCAN": 0.81}, {"member": "Tc_Cd", "note": "Its own record has further notes.", "HISS": 0.04}, {"member": "Rh_Cd", "note": "It's outside the gap in HISS.", "HSE06": 0.08, "HISS": -0.06, "r²SCAN": 0.08}, {"member": "Pd_Cd", "HISS": 0.14, "r²SCAN": 0.12}, {"member": "Sn_Cd", "r²SCAN": 0.68}, {"member": "Sb_Cd", "note": "Its own record has further notes.", "HSE06": 1.38, "DD-r²SCAN": 1.41, "HISS": 1.48, "r²SCAN": 1.11}, {"member": "Te_Cd", "DD-r²SCAN": 0.55, "HISS": 0.51}, {"member": "W_Cd", "HSE06": 1.25, "DD-r²SCAN": 1.39, "HISS": 1.31, "r²SCAN": 1.13}, {"member": "Os_Cd", "note": "Its own record has further notes.", "HSE06": 0.89, "DD-r²SCAN": 0.99, "HISS": 0.89, "r²SCAN": 0.75}, {"member": "Ir_Cd", "note": "Its own record has further notes.", "DD-r²SCAN": 0.47, "HISS": 0.33}, {"member": "Pt_Cd", "note": "Its own record has further notes.", "HSE06": 0.32, "DD-r²SCAN": 0.45, "r²SCAN": 0.23}, {"member": "Pb_Cd", "HSE06": 0.45, "DD-r²SCAN": 0.56}]}, {"quantity": "the mean of the two charges' relaxation energies, in eV", "methods_and_checks": ["DFT, in supercells of 120 to 224 sites, with the screened hybrid HSE06, r²SCAN with 1/ε∞ of exact exchange (DD-r²SCAN), the middle-range hybrid HISS and plain r²SCAN. Each has its own band edges and its own curves, along the line between the two charges' minima. A small v is a vacancy. These missed their lab check: 20 in HSE06, mostly in GaN, were too large by 0.17 eV on average (53% of their mean), as an offset and not a factor, though changes within a host were good to 28%."], "members": [{"member": "Ti_Cd", "HISS": 0.31, "r²SCAN": 0.21}, {"member": "V_Cd", "HSE06": 0.32, "DD-r²SCAN": 0.33, "HISS": 0.37}, {"member": "Cr_Cd", "note": "HSE06's and DD-r²SCAN's rest on an extended curve.", "HSE06": 0.21, "DD-r²SCAN": 0.21}, {"member": "Ge_Cd", "HISS": 0.32, "r²SCAN": 0.25}, {"member": "Mo_Cd", "HSE06": 0.31, "DD-r²SCAN": 0.31, "HISS": 0.33}, {"member": "Tc_Cd", "note": "Its own record has further notes. HSE06's, DD-r²SCAN's, HISS's and r²SCAN's rest on an extended curve."}, {"member": "Rh_Cd", "note": "HSE06's, DD-r²SCAN's, HISS's and r²SCAN's rest on an extended curve."}, {"member": "Pd_Cd", "DD-r²SCAN": 0.21}, {"member": "Sn_Cd", "HISS": 0.32, "r²SCAN": 0.25}, {"member": "Sb_Cd", "note": "Its own record has further notes. HSE06's, DD-r²SCAN's, HISS's and r²SCAN's rest on an extended curve.", "HSE06": 0.74, "DD-r²SCAN": 0.78, "HISS": 0.8, "r²SCAN": 0.69}, {"member": "Te_Cd", "r²SCAN": 0.33}, {"member": "W_Cd", "r²SCAN": 0.23}, {"member": "Os_Cd", "note": "Its own record has further notes."}, {"member": "Ir_Cd", "note": "Its own record has further notes.", "HSE06": 0.25, "DD-r²SCAN": 0.25}, {"member": "Pt_Cd", "note": "Its own record has further notes.", "HSE06": 0.25, "r²SCAN": 0.21}, {"member": "Pb_Cd", "HSE06": 0.21}]}, {"quantity": "the classical barrier to capturing an electron, in eV, where the level is in the gap and the curves give one under 2.5", "methods_and_checks": ["DFT, in supercells of 120 to 224 sites, with the screened hybrid HSE06, r²SCAN with 1/ε∞ of exact exchange (DD-r²SCAN), the middle-range hybrid HISS and plain r²SCAN. Each has its own band edges and its own curves, along the line between the two charges' minima. A small v is a vacancy. These missed their lab check: half of 16 in HSE06 were 0.12 to 2.3 eV where the measured activation energy is under 0.09, so a high one doesn't show that the real capture is slow."], "members": [{"member": "Ti_Cd"}, {"member": "V_Cd", "note": "HSE06's, DD-r²SCAN's, HISS's and r²SCAN's rest on an extended curve.", "r²SCAN": 0.06}, {"member": "Cr_Cd", "note": "HSE06's, DD-r²SCAN's and r²SCAN's rest on an extended curve."}, {"member": "Ge_Cd", "note": "HSE06's, DD-r²SCAN's and HISS's rest on an extended curve."}, {"member": "Mo_Cd", "note": "HSE06's, DD-r²SCAN's, HISS's and r²SCAN's rest on an extended curve.", "r²SCAN": 0.01}, {"member": "Tc_Cd", "note": "Its own record has further notes."}, {"member": "Rh_Cd"}, {"member": "Pd_Cd", "note": "HSE06's, HISS's and r²SCAN's rest on an extended curve."}, {"member": "Sn_Cd", "note": "r²SCAN's rests on an extended curve.", "HSE06": 0.09, "r²SCAN": 0.05}, {"member": "Sb_Cd", "note": "Its own record has further notes.", "DD-r²SCAN": 0.06, "HISS": 0.06}, {"member": "Te_Cd", "note": "DD-r²SCAN's and HISS's rest on an extended curve."}, {"member": "W_Cd", "note": "DD-r²SCAN's and HISS's rest on an extended curve.", "HSE06": 0.0, "DD-r²SCAN": 0.03, "HISS": 0.07, "r²SCAN": 0.04}, {"member": "Os_Cd", "note": "Its own record has further notes. HSE06's, DD-r²SCAN's, HISS's and r²SCAN's rest on an extended curve.", "r²SCAN": 0.08}, {"member": "Ir_Cd", "note": "Its own record has further notes."}, {"member": "Pt_Cd", "note": "Its own record has further notes. HSE06's is 0.9 to 1.4, by where the extension begins. In HSE06 the range of the electron's barrier includes an extension from a point at which two orbitals seem to mix, which tends to be too high."}, {"member": "Pb_Cd", "note": "DD-r²SCAN's and HISS's rest on an extended curve."}]}, {"quantity": "the classical barrier to capturing a hole, in eV, where the level is in the gap and the curves give one under 2.5", "methods_and_checks": ["DFT, in supercells of 120 to 224 sites, with the screened hybrid HSE06, r²SCAN with 1/ε∞ of exact exchange (DD-r²SCAN), the middle-range hybrid HISS and plain r²SCAN. Each has its own band edges and its own curves, along the line between the two charges' minima. A small v is a vacancy. These missed their lab check: half of 16 in HSE06 were 0.12 to 2.3 eV where the measured activation energy is under 0.09, so a high one doesn't show that the real capture is slow."], "members": [{"member": "Ti_Cd", "note": "r²SCAN's rests on an extended curve.", "HISS": 0.06}, {"member": "V_Cd", "HSE06": 0.08, "HISS": 0.0}, {"member": "Cr_Cd", "note": "HSE06's, DD-r²SCAN's and r²SCAN's rest on an extended curve.", "HSE06": 0.03, "DD-r²SCAN": 0.0, "r²SCAN": 0.01}, {"member": "Ge_Cd"}, {"member": "Mo_Cd", "note": "HSE06's, DD-r²SCAN's, HISS's and r²SCAN's rest on an extended curve."}, {"member": "Tc_Cd", "note": "Its own record has further notes. HSE06's, DD-r²SCAN's, HISS's and r²SCAN's rest on an extended curve.", "HSE06": 0.0, "DD-r²SCAN": 0.0, "HISS": 0.04, "r²SCAN": 0.0}, {"member": "Rh_Cd", "note": "HSE06's, DD-r²SCAN's and r²SCAN's rest on an extended curve.", "HSE06": 0.02, "DD-r²SCAN": 0.0, "r²SCAN": 0.01}, {"member": "Pd_Cd", "note": "DD-r²SCAN's rests on an extended curve.", "HSE06": 0.0, "DD-r²SCAN": 0.01, "HISS": 0.01, "r²SCAN": 0.0}, {"member": "Sn_Cd", "note": "r²SCAN's rests on an extended curve."}, {"member": "Sb_Cd", "note": "Its own record has further notes. HSE06's is not found, as the level stops moving."}, {"member": "Te_Cd", "note": "HISS's rests on an extended curve.", "HSE06": 0.07, "HISS": 0.06, "r²SCAN": 0.0}, {"member": "W_Cd", "note": "HSE06's, DD-r²SCAN's, HISS's and r²SCAN's rest on an extended curve."}, {"member": "Os_Cd", "note": "Its own record has further notes. HSE06's, DD-r²SCAN's, HISS's and r²SCAN's rest on an extended curve."}, {"member": "Ir_Cd", "note": "Its own record has further notes. HSE06's, DD-r²SCAN's, HISS's and r²SCAN's rest on an extended curve.", "HSE06": 0.04, "HISS": 0.01, "r²SCAN": 0.04}, {"member": "Pt_Cd", "note": "Its own record has further notes. HSE06's, DD-r²SCAN's, HISS's and r²SCAN's rest on an extended curve.", "HSE06": 0.01, "DD-r²SCAN": 0.04, "HISS": 0.0, "r²SCAN": 0.0}, {"member": "Pb_Cd", "note": "r²SCAN's rests on an extended curve.", "r²SCAN": 0.01}]}]}